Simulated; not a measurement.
{"material": "Mg(0001) on YB₂(10−11) (aluminium diboride structure)", "family": "metal films on borides", "design": {"metal": "Mg(0001)", "substrate": "YB2(10-11)"}, "interface": "Mg(0001) on YB₂(10−11) (aluminium diboride structure)", "metal_structure": "hcp", "model": "A clean film on a clean face, at 0 K. It is strained to a common cell with at least six of its atoms to a layer, and never to a smaller one or a multiple of that, even where the two lattices match, so it usually meets the face at many different sites. The work of adhesion is the work to part them, or twice the metal's surface energy if that is less. The contact angle follows from it by the Young–Dupré equation.", "method": "r²SCAN+rVV10 with PAW at 450 eV, in the DFT code. The learned potential PET-MAD searched for the face's reconstruction and the film's placing, and DFT relaxed the lowest that it found, with the ceramic's lower half held and the film's outer layers rigid. There is no dipole correction. Each material's crystal and surface energy, and an insulator's band edges, were calculated once beforehand, and aren't among this design's timed runs.", "check_against_measurements": {"summary": "The work of adhesion was compared with published wetting, mostly read at second hand (Samsonov 1973, Passerone 2006 and 2007, and others). Nearly all is of liquid drops, whose works were divided by 0.78, the median ratio of the liquids' measured tensions to the calculated surface energies. On 18 pairs, changes were 1.21 J/m² off, against 1.36 for predicting none. All 18 were calculated to wet fully, though 13 were measured at over 90°, perhaps on oxidised faces. Each value is then twice the metal's surface energy, whatever the substrate. With one disputed pair, Cu on TiB₂, the method is no better than predicting no change. The height is unchecked. Those pairs are all on TiB₂, ZrB₂ and HfB₂, so the other borides are unchecked, as are films of Sb, Bi and compounds.", "properties": {"work of adhesion": {"bar": "missed, with an error in a change of 1.21 J/m² where at most 0.45 was allowed, and 55% of signs right where 80% were needed", "least_change_taken_as_resolved": "1.3 J/m²"}}}, "caution": "Some of these results are doubtful; see the notes after them.", "work_of_adhesion_J_per_m2": 1.33, "work_to_part_J_per_m2": 1.66, "work_to_part_before_sides_relax_J_per_m2": 2.49, "work_to_part_by_PET_MAD_J_per_m2": 1.69, "given_back_as_sides_relax_J_per_m2": {"film": 0.69, "ceramic": 0.14}, "contact_angle_degrees": 0, "metal_surface_energy_J_per_m2": 0.66, "ceramic_surface_energy_mean_of_both_faces_J_per_m2": 2.04, "first_layer_above_highest_ceramic_atom_angstrom": 2.17, "first_layer_to_nearest_ceramic_atom": {"Mg–B": {"least_angstrom": 2.4, "mean_angstrom": 2.75, "film_atoms": 9, "film_atoms_near_the_least": 5, "near_means_within_angstrom": 0.35}, "Mg–Y": {"least_angstrom": 3.21, "mean_angstrom": 3.26, "film_atoms": 9, "film_atoms_near_the_least": 9, "near_means_within_angstrom": 0.35}}, "in_the_top_angstrom_of_a_cell_of_the_bare_face": "1 Y and 2 B", "area_angstrom2": 79.0, "film_principal_strains": [0.0046, -0.0043], "angle_as_laid_between_film_shortest_in_plane_bond_and_face_shortest_repeat_degrees": 30.2, "k_mesh": [3, 3, 1], "crystals": ["YB₂ is indexed in P6/mmm, with a = 3.294 Å, c = 3.857 Å, as DFT relaxed it. It started from the Crystallography Open Database's entry 1510853, which PET-MAD relaxed first."], "structure_relaxed_by_PET_MAD": {"cell_angstrom": [[1.863, -9.348, 0.0], [7.212, 6.232, 0.0], [0.0, 0.0, 28.424]], "elements": ["B", "B", "B", "B", "B", "Y", "Y", "Y", "Y", "Y", "B", "B", "B", "B", "B", "B", "B", "B", "B", "B", "Y", "Y", "Y", "Y", "Y", "B", "B", "B", "B", "B", "B", "B", "B", "B", "B", "Y", "Y", "Y", "Y", "Y", "B", "B", "B", "B", "B", "B", "B", "B", "B", "B", "Y", "Y", "Y", "Y", "Y", "B", "B", "B", "B", "B", "Mg", "Mg", "Mg", "Mg", "Mg", "Mg", "Mg", "Mg", "Mg", "Mg", "Mg", "Mg", "Mg", "Mg", "Mg", "Mg", "Mg", "Mg", "Mg", "Mg", "Mg", "Mg", "Mg", "Mg", "Mg", "Mg", "Mg", "Mg", "Mg", "Mg", "Mg", "Mg", "Mg", "Mg", "Mg", "Mg"], "positions_angstrom": [[6.786, 2.893, 5.525], [0.643, -0.222, 5.525], [3.576, -6.454, 5.525], [5.716, -0.222, 5.525], [4.646, -3.338, 5.525], [2.107, -4.208, 5.5], [3.177, -1.092, 5.5], [4.247, 2.024, 5.5], [8.249, -1.092, 5.5], [7.18, -4.208, 5.5], [6.774, 1.156, 6.014], [0.632, -1.96, 6.014], [1.702, 1.156, 6.014], [5.704, -1.96, 6.014], [4.635, -5.076, 6.014], [7.94, 0.756, 7.512], [1.797, -2.36, 7.512], [2.867, 0.756, 7.512], [6.87, -2.36, 7.512], [5.8, -5.476, 7.512], [6.402, 3.026, 7.958], [0.259, -0.09, 7.958], [3.192, -6.322, 7.958], [5.332, -0.09, 7.958], [4.262, -3.206, 7.958], [1.743, -4.082, 8.277], [2.813, -0.966, 8.277], [3.883, 2.15, 8.277], [7.885, -0.966, 8.277], [6.816, -4.082, 8.277], [2.812, -4.448, 9.863], [3.878, -1.332, 9.862], [4.95, 1.781, 9.863], [1.741, -7.566, 9.872], [6.021, 4.899, 9.871], [7.51, 0.906, 10.194], [1.36, -2.208, 10.208], [2.429, 0.903, 10.209], [6.434, -2.211, 10.186], [5.368, -5.331, 10.194], [2.798, -6.188, 10.617], [3.863, -3.074, 10.606], [4.935, 0.049, 10.606], [8.933, -3.069, 10.621], [6.007, 3.16, 10.616], [7.099, 2.782, 12.093], [0.936, -0.324, 12.134], [3.892, -6.559, 12.093], [6.035, -0.336, 12.084], [4.967, -3.446, 12.084], [2.457, -4.318, 12.59], [3.522, -1.212, 12.573], [4.591, 1.895, 12.587], [8.579, -1.196, 12.591], [7.502, -4.329, 12.59], [7.074, 1.042, 12.72], [0.92, -2.05, 12.755], [1.987, 1.051, 12.758], [6.006, -2.064, 12.686], [4.942, -5.17, 12.72], [12.511, -2.669, 15.388], [6.455, -5.814, 15.485], [11.116, -0.31, 14.495], [9.794, -3.373, 14.597], [5.085, -3.375, 14.553], [11.512, -5.59, 15.402], [8.662, 0.613, 15.491], [7.949, -9.82, 14.552], [8.961, -6.589, 14.493], [5.866, -7.666, 17.923], [8.366, -5.665, 17.698], [5.135, -4.571, 17.756], [10.654, -3.658, 17.707], [7.544, -2.59, 16.646], [6.424, -10.912, 17.553], [10.082, -0.679, 17.706], [8.722, -8.911, 17.769], [11.19, -6.928, 17.932], [11.227, -1.911, 20.361], [6.419, -6.066, 20.361], [10.606, 1.205, 20.361], [8.823, -3.988, 20.361], [5.798, -2.95, 20.361], [11.848, -5.027, 20.361], [8.202, -0.872, 20.361], [7.04, -9.181, 20.361], [9.444, -7.104, 20.361], [5.824, -7.797, 22.924], [8.229, -5.719, 22.924], [5.204, -4.681, 22.924], [10.633, -3.642, 22.924], [7.608, -2.603, 22.924], [6.446, -10.912, 22.924], [10.012, -0.526, 22.924], [8.85, -8.835, 22.924], [11.254, -6.758, 22.924]]}, "structure_relaxed_by_DFT": {"cell_angstrom": [[1.863, -9.348, 0.0], [7.212, 6.232, 0.0], [0.0, 0.0, 28.424]], "elements": ["B", "B", "B", "B", "B", "Y", "Y", "Y", "Y", "Y", "B", "B", "B", "B", "B", "B", "B", "B", "B", "B", "Y", "Y", "Y", "Y", "Y", "B", "B", "B", "B", "B", "B", "B", "B", "B", "B", "Y", "Y", "Y", "Y", "Y", "B", "B", "B", "B", "B", "B", "B", "B", "B", "B", "Y", "Y", "Y", "Y", "Y", "B", "B", "B", "B", "B", "Mg", "Mg", "Mg", "Mg", "Mg", "Mg", "Mg", "Mg", "Mg", "Mg", "Mg", "Mg", "Mg", "Mg", "Mg", "Mg", "Mg", "Mg", "Mg", "Mg", "Mg", "Mg", "Mg", "Mg", "Mg", "Mg", "Mg", "Mg", "Mg", "Mg", "Mg", "Mg", "Mg", "Mg", "Mg", "Mg"], "positions_angstrom": [[6.786, 2.893, 5.525], [0.643, -0.222, 5.525], [3.576, -6.454, 5.525], [5.716, -0.222, 5.525], [4.646, -3.338, 5.525], [2.107, -4.208, 5.5], [3.177, -1.092, 5.5], [4.247, 2.024, 5.5], [8.249, -1.092, 5.5], [7.18, -4.208, 5.5], [6.774, 1.156, 6.014], [0.632, -1.96, 6.014], [1.702, 1.156, 6.014], [5.704, -1.96, 6.014], [4.635, -5.076, 6.014], [7.94, 0.756, 7.512], [1.797, -2.36, 7.512], [2.867, 0.756, 7.512], [6.87, -2.36, 7.512], [5.8, -5.476, 7.512], [6.402, 3.026, 7.958], [0.259, -0.09, 7.958], [3.192, -6.322, 7.958], [5.332, -0.09, 7.958], [4.262, -3.206, 7.958], [1.743, -4.082, 8.277], [2.813, -0.966, 8.277], [3.883, 2.15, 8.277], [7.885, -0.966, 8.277], [6.816, -4.082, 8.277], [2.806, -4.447, 9.84], [3.874, -1.331, 9.839], [4.946, 1.784, 9.84], [1.738, -7.564, 9.848], [6.017, 4.9, 9.849], [7.504, 0.907, 10.163], [1.359, -2.207, 10.18], [2.427, 0.906, 10.179], [6.433, -2.209, 10.151], [5.364, -5.327, 10.162], [2.774, -6.177, 10.604], [3.842, -3.065, 10.596], [4.914, 0.057, 10.597], [8.919, -3.064, 10.606], [5.982, 3.169, 10.604], [7.066, 2.79, 12.048], [0.909, -0.314, 12.081], [3.862, -6.543, 12.046], [6.001, -0.326, 12.039], [4.935, -3.431, 12.037], [2.415, -4.302, 12.551], [3.489, -1.2, 12.545], [4.548, 1.91, 12.55], [8.543, -1.183, 12.554], [7.466, -4.318, 12.554], [7.047, 1.055, 12.68], [0.895, -2.038, 12.722], [1.96, 1.056, 12.724], [5.982, -2.055, 12.643], [4.911, -5.163, 12.678], [12.473, -2.647, 15.335], [6.407, -5.849, 15.443], [11.055, -0.29, 14.448], [9.774, -3.359, 14.561], [5.054, -3.368, 14.528], [11.485, -5.572, 15.347], [8.634, 0.65, 15.437], [7.908, -9.801, 14.529], [8.907, -6.56, 14.453], [5.86, -7.68, 17.879], [8.348, -5.682, 17.66], [5.144, -4.579, 17.73], [10.641, -3.648, 17.67], [7.536, -2.595, 16.719], [6.406, -10.908, 17.517], [10.098, -0.65, 17.649], [8.719, -8.902, 17.726], [11.193, -6.926, 17.874], [11.23, -1.906, 20.292], [6.422, -6.061, 20.292], [10.609, 1.21, 20.292], [8.826, -3.983, 20.292], [5.801, -2.945, 20.292], [11.851, -5.022, 20.292], [8.205, -0.867, 20.292], [7.043, -9.177, 20.292], [9.447, -7.099, 20.292], [5.827, -7.792, 22.855], [8.231, -5.714, 22.855], [5.206, -4.676, 22.855], [10.635, -3.637, 22.855], [7.61, -2.598, 22.855], [6.448, -10.908, 22.855], [10.014, -0.521, 22.855], [8.852, -8.83, 22.855], [11.256, -6.753, 22.855]]}, "work_of_adhesion_is_capped": "The calculated work to part is larger than the metal's own work of cohesion, so the work of adhesion is the latter. The work to part is the interface's, and a margin of under about 0.1 J/m² doesn't settle which would break first.", "notes_on_the_results": {"warnings": ["The first layer's atoms have moved sideways against one another by 1.1 Å in rms, so that layer has turned or rearranged under the rest of the film, and the results are for that structure. In PET-MAD this placing takes 1.69 J/m² to part, against a median of 1.56 for all 16."]}, "run_times": ["search of a film's placings with PET-MAD (96 atoms): 65 s on 16 vCPUs (AMD EPYC).", "r²SCAN+rVV10 relaxation of a slab, 6 runs (36 to 96 atoms): 57 to 990 s each on 16 vCPUs (Intel Xeon)."]}